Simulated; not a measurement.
{"formula": "Ni8Ge2P", "space_group": "Immm", "property": "plasma frequency and Fermi velocity", "method": {"name": "r²SCAN", "program": "The DFT code and BoltzTraP2 26.3.1", "known_error": "In our tests on 28 metals, its plasma frequencies missed the measured ones by 13% in the median and were mostly too high, most of all in the magnets Fe and FeSn, at 1.7 and 2.6 times the measured."}, "notes": ["BoltzTraP2 interpolated the bands from 1214 irreducible k-points. The sums over the Fermi surface are at 300 K, without spin–orbit coupling. The plasma frequency is Drude's, unscreened. All electrons are taken to have one mean free path λ, which isn't calculated. Correlations that make electrons heavier are left out."], "caution": "The crystal's structure or ground state is in some doubt; see the notes after the results.", "values": {"plasma_frequency_eV": 3.84, "rms_fermi_velocity_1e5_m_per_s": 3.44, "resistivity_times_mean_free_path_1e-16_ohm_m2": 12.4, "lowest_plasma_frequency_eV": 3.24, "highest_plasma_frequency_eV": 4.8, "resistivity_times_mean_free_path_along_best_axis_1e-16_ohm_m2": 7.77, "resistivity_times_mean_free_path_along_worst_axis_1e-16_ohm_m2": 18.2}, "structure": {"cell": {"a": 3.991, "b": 5.107, "c": 12.155}, "sites": [["Ni", "4g", 0, 0.2445, 0], ["Ni", "4i", 0, 0, 0.186], ["Ni", "8l", 0, 0.2443, 0.3611], ["Ge", "4j", 0.5, 0, 0.3206], ["P", "2b", 0, 0.5, 0.5]], "relaxed_in": "r²SCAN", "starting_structure": "a calculated one from the Alexandria database"}, "ground_state": {"method": "r²SCAN", "program": "dft", "energy_above_hull_meV_per_atom": 59, "magnetic_order": "none"}, "notes_on_the_results": {"notes": ["The plasma frequency is 4.80 eV along a, 3.28 along c and 3.24 along b, with a root mean square of 3.84. On their own k-mesh, these sums have 0.54 states per eV and atom at the Fermi level.", "The resistivity times λ is 7.77 × 10⁻¹⁶ Ω m² along a, 17.0 along b and 18.2 along c, with a harmonic mean of 12.4.", "The remaining notes are on the crystal's structure and ground state.", "The crystal's relaxation moved far from the starting structure.", "The crystal's relaxation began in space group C2/m with 11 atoms in the primitive cell, and ended within 0.03 Å of the higher symmetry of space group Immm."]}, "run_times": {"this_property": ["r²SCAN single point with band energies, 6 runs (11 atoms, 384 k-points): from 12 s (bands at 164 k-points) to 37 s (bands at 607 k-points) on 16 vCPUs, summing to 1.9 min.", "BoltzTraP2, band interpolation and Boltzmann transport, 3 runs (11 atoms, 8 bands): from 4 s (164 irreducible k-points) to 9 s (1,214 irreducible k-points) on 4 vCPUs (AMD EPYC), summing to 18 s.", "Together these used 32 vCPU-minutes."]}}